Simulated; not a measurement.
{"formula": "CePdAs", "space_group": "P6_3/mmc", "property": "surface energy and work function", "of": {"face": "(1 0 -1 0)", "termination": "half a plane of Ce, with PdAs at 1.27 Å beneath it as cut"}, "method": {"name": "r²SCAN on a slab", "program": "dft", "known_error": "In our r²SCAN tests on four faces of Fe and Ni, work functions were 0.25 to 1.0 eV too low, and Fe's mean surface energy matched measurement; other magnets' are untested."}, "notes": ["The slab was started in the crystal's magnetic order, and no other was tried at the face.", "Its f electrons can settle in other orbitals than the crystal's, which isn't checked directly. In our tests that moved a metal's surface energy by about 0.1 J/m², and made an oxide's far too high.", "The surface stress is rough: in our test on one face of a metal, it went from 0.8 to 1.9 N/m with the mesh and the thickness.", "The moments are sizes, for each element's outermost atoms, however deep those lie. Each is within a sphere whose radius is about 0.4 of its atom's shortest bond, so a change in that bond at the face changes the value by that alone.", "The cut leaves half of one plane on each side, and a face that ends in a whole plane can have very different values.", "The cut breaks 17.4 Ce–As (3.20 Å), 17.4 Ce–Pd (3.20 Å), 5.8 Ce–Ce (3.93 Å) and 5.8 Pd–As (2.53 Å) bonds per nm², for the two new faces together.", "The slab is bare and stoichiometric. A learned potential (PET-OMat) chose its cut and starting positions, from which r²SCAN relaxed it. A reconstruction may have been missed, and no other thickness was tried.", "The remaining notes are on the crystal's structure and ground state.", "r²SCAN leaves the 4f electron of trivalent Ce at the Fermi level, which can make an insulator a metal. A partly filled 4f shell has several states in r²SCAN, and a calculation can end in one that is up to 0.1 eV per atom above the lowest.", "r²SCAN can give a metal moments that are too large, or that the real one lacks, and can choose the wrong order."], "caution": "Some of these results are doubtful; see the notes after them.", "values": {"surface_energy_J_per_m2": 1.44, "work_function_eV": 1.76, "tensile_surface_stress_averaged_over_directions_N_per_m": -0.9, "outer_atoms_move_out_from_slab_middle_A": {"Ce": -0.38}, "moment_within_spheres_of_topmost_atoms_μB": {"Ce": 1.02}, "their_moment_within_spheres_in_the_crystal_μB": {"Ce": 1.01}}, "structure": {"cell": {"a": 4.382, "c": 7.859}, "sites": [["Ce", "2a", 0, 0, 0], ["Pd", "2c", "1/3", "2/3", 0.25], ["As", "2d", "1/3", "2/3", 0.75]], "relaxed_in": "r²SCAN", "starting_structure": "a calculated one from the Materials Project", "slab": {"atoms": 18, "thickness_A": 11.4, "surface_cell": {"a": 4.38, "b": 7.86, "gamma": 90.0}}}, "ground_state": {"method": "r²SCAN", "program": "dft", "energy_above_hull_meV_per_atom": 0, "magnetic_order": "ferromagnetic", "kind_of_order_is_decided_in_this_method": false}, "notes_on_the_results": {"notes": ["The final run lies 0.02 J/m² below the end of the relaxation, so it may be in another state of its spins or orbitals, in which the atoms weren't relaxed.", "The final run leaves forces of up to 0.09 eV/Å, so the moves are rough.", "Another cut of this face gives 1.41 J/m².", "The remaining notes are on the crystal's structure and ground state.", "Learned potentials relaxed some other structures of this formula and put them higher, and DFT didn't calculate them, so one may still be lower.", "The magnetic order is undecided, since the lowest states are too close to rank with confidence.", "The ground state's bands, in r²SCAN, touch or overlap only slightly, and that functional can close a real gap."]}, "run_times": {"this_property": ["The learned potential PET-OMat, first guess at the structure, which DFT may not use (6 atoms): 11 s on 4 vCPUs (Intel Xeon).", "The learned potential PET-OMat, screening and relaxations of candidate slabs, 3 runs (at most 96 atoms): from 25 s (1 face) to 3.5 min (13 faces) on 16 vCPUs, summing to 5.0 min.", "r²SCAN relaxation in a fixed cell, 3 runs (spin-polarised, cell with vacuum): from 9.1 min (18 atoms, 45 k-points, 5 steps) to 47 min (18 atoms, 45 k-points, 12 steps) on 16 vCPUs (AMD EPYC), summing to 75 min.", "r²SCAN relaxation in a fixed cell (24 atoms, 45 k-points, spin-polarised, cell with vacuum, 6 steps): 46 min on 32 vCPUs (AMD EPYC).", "r²SCAN single point, with its SCF unconverged, 2 runs (24 atoms, spin-polarised, cell with vacuum): 13 min (65 k-points) and 20 min (104 k-points) on 16 vCPUs (AMD EPYC).", "r²SCAN single point, 2 runs (24 atoms, spin-polarised, cell with vacuum): 16 min (65 k-points) and 77 min (104 k-points) on 32 vCPUs.", "r²SCAN single point, 4 runs (spin-polarised): from 4.0 min (6 atoms, 1,560 k-points) to 14 min (18 atoms, 91 k-points, cell with vacuum) on 16 vCPUs (AMD EPYC), summing to 30 min.", "r²SCAN single point (6 atoms, 1,638 k-points, spin-polarised): 13 min on 4 vCPUs (AMD EPYC).", "r²SCAN relaxation in a fixed cell, with its SCF unconverged (24 atoms, 45 k-points, spin-polarised, cell with vacuum): 8.4 min on 16 vCPUs (AMD EPYC).", "Together these used 115 vCPU-hours.", "These runs were for 4 cuts of its faces together."]}}